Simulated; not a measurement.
{"step": "Mo(N(CH3)2)4* → Mo(N(CH3)2)3* + N(CH3)2*", "covered_by": "H*, 8 in the cell, or 4.6 a nm²", "face": "Mo(110)", "about": "Part of a network of reactions for the thermal atomic layer deposition of Mo on itself. The slab was cut from the crystal at rev-vdW-DF2's lattice (a = 3.149 Å), and is 6.7 Å thick, with its lowest 50% of atoms held. In rev-vdW-DF2's tests of this slab with Cl, CO and an adatom, a finer k-mesh than the energies' moved an energy of adsorption by up to 0.03 eV (1.5%), a wider cell (where the site was the same) by 0.02 eV (0.8%), and more held layers by 0.02 eV (0.9%), where the percentages are of those energies' mean size. ", "method": "Plane-wave PAW DFT in our DFT code. rev-vdW-DF2 made the structures and vibrations, from starts that learned potentials proposed, and r²SCAN+rVV10, optB88-vdW and RPBE are single points on those structures. optB88-vdW is close kin to rev-vdW-DF2, so their agreement shows little. RPBE has no dispersion, so it binds large fragments too weakly, to the slab and to each other. A star marks what is adsorbed. Energies are electronic, with no zero-point energy unless they say so. PET-MAD ran with D3 dispersion. The slab is Mo100, with its lowest 50 atoms held, in a cell of 1.75 nm² by 25 Å, with a dipole correction. Its k-mesh is 2×2 shifted for structures and 3×3 for energies, which are extrapolated from a Gaussian smearing of 0.2 eV. Each energy had a search for lower electronic states. rev-vdW-DF2's also tested for a magnet, and the other methods have spin only where it found one. In a bond or a structure the slab's atoms are marked (s) and the layer's (l), and z is from the slab's highest atom under the layer alone. Atoms count as bonded within 1.22 times the sum of their covalent radii plus 0.1 Å, and hollows of different stacking aren't told apart. Wavenumbers are with the slab held still, so by the reduced mass the stretch of a bond to one of its atoms is too low, by up to about half where that atom is much the lighter. The layer is held still too, so the stretch of a heavy atom's bond to one of its light atoms can be several times too low. The layer's copies are spectators, and whatever the equation names is added to them. Every structure has that same count, which stay whole on the slab but are arranged anew, and its energy is taken against the layer alone, as its own search arranged it, which needn't be the lowest way. What is added can squeeze the spectators into the rest of a small cell, which can cost more than on a wide face at this coverage. Only a metal atom that is added, bare or in a complex, may bond to spectators, and not if one of its ligands is their like. Any other bond to one counts as another species, and so as another step. Whether such a layer would form, or last at a process's temperature, isn't tested here. Each reactant and product is at its lowest found, in a cell of its own with the whole layer. But Mo(N(CH3)2)4* was sought by landing the free molecule, so a lower form may lie behind a barrier. A path may pass through such a form, and the values still count from the given one.", "the_layer_alone_in_rev-vdW-DF2": {"copies_by_their_bonds": {"H to 3 Mo": 8}}, "search": "The learned potential PET-MAD began 18 scans and 40 guesses with the bonds half made, tried tops in 64 further arrangements of the spectators, and refined the lowest. DFT tried 3 of its lowest paths, and a lower one may exist. Moves between sites, of the spectators too, are taken to be faster than the step.", "known_errors": ["Against 15 barriers of small molecules on Ru, Rh, Ir and NiAl, derived from measurements (three are those of functionals that match molecular beams, one of them RPBE), the mean absolute error was 0.41 eV (46% of the mean size) in rev-vdW-DF2, 0.50 (55%) in r²SCAN+rVV10, 0.35 (39%) in optB88-vdW and 0.16 (18%) in RPBE. On average rev-vdW-DF2 put the 7 from the gas 0.56 eV (77%) too low, the 5 splittings on the surface 0.29 eV (31%) too low and the 3 recombinations 0.28 eV (22%) too high. In rev-vdW-DF2, 29 differences between them of over 0.2 eV (0.87 on average) were 58% off, and 86% had the right sign. So rev-vdW-DF2 missed our pass mark (0.2 eV and 25%, with differences under 50% off and 85% right in sign). RPBE met it. Trends between faces are barely tested. No measured case had a halogen, a precursor or a large ligand, or was on Mo or a silicide.", "In all 26 whole reactions that were checked against tabulated enthalpies (of metal halides, carbonyls and RuO₄), all four methods put the way from the gaseous precursor to the film too far uphill, by a mean 1.6 to 1.9 eV a molecule (47% to 57% of the mean size). Their spread doesn't show this error, and how it's shared among the steps is unknown.", "That check is of clean faces. Among spectators only two values were checked, water's binding among O on Ru and CO's barrier to burning among O on Rh (with 0.44 of a layer, against the measured 0.5), and the mean absolute error was 0.18 eV (20% of the mean size) in rev-vdW-DF2, 0.33 (37%) in r²SCAN+rVV10, 0.18 (21%) in optB88-vdW and 0.27 (30%) in RPBE. These are too few for a pass.", "A lower arrangement may exist. A fragment that is no step's reactant has seldom had such a start.", "Of 161 random states and tops on covered faces, a search twice as long from another seed found one lower by over 0.1 eV for 29 (18%), by 1.12 eV at most, and only a higher one for 25. It found one for 1 of the 2 that had none.", "In 14 random cases with no spin in the narrower cells, VASP's r²SCAN+rVV10 gave the saddles' heights over their two ends within 0.008 eV of this program's on average (1.0% of their mean size), and 0.04 eV at worst."], "outcome": "The top is a saddle that was converged on DFT's forces, with a negative curvature along its mode. DFT relaxations from its two sides gave the structures before and after it. Those could stop at 0.05 eV/Å, so either may be a shelf and no true minimum.", "top_above_the_reactants_eV": {"covered": {"rev-vdW-DF2": -0.01, "r²SCAN+rVV10": -0.01, "optB88-vdW": -0.01}, "clean": {"rev-vdW-DF2": 0.05, "r²SCAN+rVV10": 0.05, "optB88-vdW": 0.04, "RPBE": -0.04}}, "top_above_the_free_molecule_eV": {"covered": {"rev-vdW-DF2": -3.82, "r²SCAN+rVV10": -4.22, "optB88-vdW": -3.81, "RPBE": -0.37, "range": "3.85 eV, 126% of their mean size (0.41 eV without RPBE)", "signs": "agree"}, "clean": {"rev-vdW-DF2": -3.96, "r²SCAN+rVV10": -4.35, "optB88-vdW": -3.94, "RPBE": -0.52}}, "rise_of_the_top_from_the_clean_face_eV": {"rev-vdW-DF2": 0.13, "r²SCAN+rVV10": 0.13, "optB88-vdW": 0.13, "RPBE": 0.16, "range": "0.03 eV, 22% of their mean size (0.00 eV without RPBE)", "signs": "agree"}, "entrance": "PET-MAD pressed the molecule through the layer onto the slab and lifted it off in several ways, and DFT relaxed only the highest point of the lowest one or two, with the height of its centre held and springs that keep its bonds from stretching far, which can raise it. A point whose layer then moved by over 0.8 Å is passed over, so the easiest way in may be lower. It lay 2.3 Å from the slab, and at -1.15 eV against the free molecule in rev-vdW-DF2. So no clear barrier over the gas was seen, but the potential may hide one further in.", "rates": {"about": "By transition-state theory, at kT/h over the highest in free energy of the top and the two sides, with no tunnelling, diffusion or count of equivalent paths. Where two fragments meet, a constant is per site, and is to be multiplied by both coverages. The adsorbate's atoms vibrate harmonically on a rigid slab, with imaginary modes and those under 50 cm⁻¹ raised to that, which understates the entropy of what is loosely bound. They leave out the layer's own vibrations and the entropy of its arrangements. The products apart have no energy here, so no rise to them is counted.", "°C": [200, 300, 400], "forward": {"rev-vdW-DF2_zero_point_change_to_the_top_eV": -0.01, "rev-vdW-DF2_prefactor_over_the_top_at_300_°C_per_s": "2.6e+12", "log10_rate_constant_per_s": {"rev-vdW-DF2": [12.7, 12.7, 12.6], "r²SCAN+rVV10": [12.7, 12.6, 12.6], "optB88-vdW": [12.7, 12.7, 12.6], "RPBE": [10.8, 11.1, 11.3], "range": [1.9, 1.6, 1.3], "range_without_RPBE": [0.0, 0.1, 0.0]}}, "from_the_gas": {"about": "Of an ideal gas that is trapped at every collision, and then either leaves or takes this step, on 15 sites a nm². It assumes a free way to where the path begins, which may be a ready hole in the layer, so the real chance may be orders of magnitude lower.", "collisions_per_site_and_s_at_10_Pa": [4900.0, 4400.0, 4100.0], "log10_chance_per_collision_if_the_way_in_is_free": {"rev-vdW-DF2": [0.0, 0.0, 0.0], "r²SCAN+rVV10": [0.0, 0.0, 0.0], "optB88-vdW": [0.0, 0.0, 0.0], "RPBE": [-5.9, -6.5, -6.9], "range": [5.9, 6.5, 6.9], "range_without_RPBE": [0.0, 0.0, 0.0]}}}, "in_rev-vdW-DF2": {"apart": {"Mo(N(CH3)2)4*": "Mo to 3 Mo; N to 1 Mo (×3)"}, "along_the_path": {"before": {"eV_against_the_top_on_the_structures_mesh": -0.04, "parting_Mo1–N6_Å": 2.37, "bonded": "Mo to 4 Mo; N to 1 Mo (×3)"}, "top": {"eV_against_the_top_on_the_structures_mesh": 0.0, "parting_Mo1–N6_Å": 2.81, "bonded": "Mo to 4 Mo; N to 1 Mo (×3)"}, "after": {"eV_against_the_top_on_the_structures_mesh": -0.84, "parting_Mo1–N6_Å": 4.21, "bonded": "Mo to 3 Mo; N to 2 Mo; N to 1 Mo (×2)"}}, "at_the_top": {"bonds_to_the_slab_Å": {"Mo1–Mo(s)": [2.59, 2.81, 2.84, 3.17], "N6–Mo(s)": [2.11], "N24–Mo(s)": [2.19], "N33–Mo(s)": [2.19]}, "own_bonds_Å": {"C2–N6": 1.47, "N6–C7": 1.47, "Mo1–C11": 2.69, "Mo1–N15": 1.98, "C11–N15": 1.46, "N15–C16": 1.44, "Mo1–N24": 2.17, "C20–N24": 1.47, "N24–C25": 1.47, "Mo1–N33": 2.21, "C29–N33": 1.48, "N33–C34": 1.48}, "bader_charge_e": -0.88, "bader_charges_e": {"Mo1": 1.06, "C2": 0.31, "N6": -1.06, "C7": 0.3, "C11": 0.31, "N15": -1.05, "C16": 0.34, "C20": 0.3, "N24": -1.1, "C25": 0.28, "C29": 0.29, "N33": -1.07, "C34": 0.31}, "work_function_eV": {"the_layer_alone": 4.85, "with_it": 3.58}, "wavenumbers_cm-1": "76i 57 67 73 85 91 110 125 137 149 160 165 186 194 204 207 212 219 223 230 239 249 254 275 290 305 306 321 342 377 397 413 435 436 464 503 519 533 571 889 894 897 913 975 980 985 1027 1040 1049 1052 1055 1075 1076 1090 1093 1099 1105 1109 1143 1154 1157 1159 1218 1349 1353 1353 1374 1375 1377 1381 1383 1392 1393 1395 1399 1409 1413 1418 1419 1421 1426 1431 1436 1439 1449 1453 1483 2801 2807 2808 2831 2850 2853 2857 2871 2872 2875 2878 2882 2888 2893 2894 2904 2910 2914 2923 2942 2953 2981 3049 3068", "to_the_nearest_spectators_Å": ["H21–H(l) 2.54", "H3–H(l) 2.61", "H9–H(l) 2.67"], "structure_Å": "Mo1 0.00 0.00 2.19; C2 3.35 -0.42 2.73; H3 3.17 0.57 2.26; H4 3.25 -0.28 3.82; H5 4.40 -0.73 2.54; N6 2.41 -1.43 2.22; C7 2.72 -2.64 3.00; H8 2.37 -2.56 4.04; H9 2.29 -3.55 2.56; H10 3.82 -2.80 3.01; C11 0.66 0.45 4.75; H12 0.07 1.11 5.42; H13 1.56 0.13 5.31; H14 0.05 -0.47 4.58; N15 1.00 1.10 3.50; C16 1.80 2.29 3.69; H17 1.26 3.04 4.30; H18 2.05 2.73 2.72; H19 2.74 2.06 4.23; C20 -2.46 -1.93 2.72; H21 -3.13 -1.24 2.15; H22 -2.87 -2.95 2.64; H23 -2.53 -1.62 3.79; N24 -1.09 -1.88 2.21; C25 -0.41 -3.02 2.85; H26 0.56 -3.19 2.37; H27 -1.02 -3.93 2.73; H28 -0.25 -2.86 3.94; C29 -2.92 1.15 3.12; H30 -2.66 0.88 4.16; H31 -3.53 2.07 3.15; H32 -3.56 0.38 2.69; N33 -1.71 1.40 2.31; C34 -1.26 2.74 2.76; H35 -1.12 2.76 3.86; H36 -0.30 3.02 2.30; H37 -2.03 3.51 2.51; Mo(s) -0.86 -1.61 0.05; Mo(s) -1.68 1.04 0.15; Mo(s) 1.92 -1.51 0.17; Mo(s) 0.97 1.00 0.00; H(l) -5.07 -2.48 1.09; H(l) 4.08 2.70 1.06; H(l) 2.43 -5.78 1.09"}}, "notes": ["Where a top lies below the reactants or the products, the barrier is only the rise to the higher of those."], "doubts": ["Some of these results are doubtful; see the notes after them."], "notes_on_the_results": {"doubts": ["In rev-vdW-DF2 1 of 4 starts of Mo(N(CH3)2)4* on the clean face didn't stay as they were. The lowest of those became Mo(N(CH3)2)3* + N(CH3)2*, 0.15 eV above the given state, which may be short-lived."]}, "run_times": ["a search for a fragment's layers with the learned potential PET-MAD (142 atoms): 2,122 s on 16 vCPUs (AMD EPYC).", "anneals by molecular dynamics, and relaxations with a learned potential, and not DFT (108 atoms): 107 s on one shared H100.", "relaxations with a learned potential, and not DFT (108 atoms): 2 s on one shared H100.", "rev-vdW-DF2 relaxation of a slab in our DFT code, 4 runs (108 atoms): 71 to 119 s each on 16 vCPUs (AMD EPYC).", "rev-vdW-DF2 single point on a slab in our DFT code, with a search for lower electronic states, 3 runs (108 to 145 atoms): 48 to 639 s each on 16 vCPUs (AMD EPYC).", "a search for a fragment's poses with the learned potential PET-MAD (137 atoms): 849 s on 16 vCPUs (AMD EPYC).", "a search for a step's saddles with the learned potential PET-MAD, 2 runs (137 to 145 atoms): 1,279 to 1,528 s each on 16 vCPUs (AMD EPYC).", "a search for a fragment's poses among spectators with the learned potential PET-MAD (145 atoms): 1,046 s on 16 vCPUs (AMD EPYC).", "rev-vdW-DF2 search for a saddle and its ends in our DFT code, with the learned potential PET-MAD choosing the steps (145 atoms): 1,609 s on 16 vCPUs (AMD EPYC).", "a run of our DFT code that needed more memory (108 atoms): 444 s on 16 vCPUs (AMD EPYC).", "rev-vdW-DF2 single point on a slab in our DFT code, with a search for lower electronic states (108 atoms): 205 s on 32 vCPUs (AMD EPYC).", "r²SCAN+rVV10 single point on a slab in our DFT code, with a search for lower electronic states, 2 runs (108 to 145 atoms): 216 to 304 s each on 16 vCPUs (AMD EPYC).", "optB88-vdW single point on a slab in our DFT code, with a search for lower electronic states, 2 runs (108 to 145 atoms): 85 to 172 s each on 16 vCPUs (AMD EPYC).", "RPBE single point on a slab in our DFT code, with a search for lower electronic states, 2 runs (108 to 145 atoms): 67 to 100 s each on 16 vCPUs (AMD EPYC).", "rev-vdW-DF2 force constants of an adsorbate by finite differences in our DFT code, 7 runs (145 atoms): 1,142 to 1,697 s each on 16 vCPUs (AMD EPYC)."]}